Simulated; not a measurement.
{"material": "amorphous SiO₂/largely crystalline HfO₂ with an oxide layer of 75% Pb and 25% Ta", "family": "dipole layers between amorphous silica and largely crystalline hafnia", "design": {"dopant": "Pb", "codopant": "Ta", "share": 25}, "added_cations_1e14_per_cm2": {"Pb": 5.44, "Ta": 1.81}, "method": "Learned potentials made this structure. NEP89 quenched the two films, and PET-MAD relaxed them, and then, with every mass set to 25 u, melted the middle of the stack at 5000 K, held it at 3200 K for 4.5 ps, cooled it to 1400 K in 9 ps and then to 100 K, and relaxed it. r²SCAN at 500 eV (PAW, Γ point, dipole correction) then relaxed it for up to 12 steps, towards 0.12 eV/Å. Atoms tagged 0 stayed where the potentials put them, and those tagged 2 moved as one body. The undoped stacks' and crystalline oxides' values were calculated beforehand in the DFT code, with the same PAW files. A threshold shift is the vacuum step of a blank, which is the same stack with a layer of HfO₂, less this stack's.", "check_against_measurements": "This method missed its check: for six elements, differences between mean shifts were 0.32 V off, where 0.25 was allowed and predicting no change gives 0.44. That supports a large change's direction, and not its size. The other quantities are unchecked. No measured shift was compared for Pb.", "limits": "There is no silicon channel, gate metal or fixed charge, and the layer was put at the interface by hand. The potentials have no explicit long-range electrostatics. PET-MAD's energies favour large dipoles more than r²SCAN's do, so it probably exaggerates differences between layers. The slab's free faces can set its gap. The melt's height is fixed by an assumed volume for each oxide, which the added thickness mostly repeats.", "note": "This is one small glass. Its step scatters from glass to glass by 0.6 to 1.2 V, depending on the layer, so only the mean of many is a prediction. A state's shares are as the DFT code divides it among the atoms, and another division would give other shares.", "zero_of_the_shifts": "The blank only adds HfO₂ to HfO₂, which should shift nothing, yet its vacuum step lies 0.26 ± 0.05 V from that of the stack with no layer, for an unknown cause. So the zero of these shifts is unsure by about that much, and those from the blank were mostly more negative than the measured ones.", "threshold_shift_of_all_cells_V": {"mean": -0.718, "standard_error": 0.073, "cells": 128, "mean_from_the_stack_with_no_layer": -0.453}, "r2SCAN": {"vacuum_step_hafnia_less_silica_eV": -1.061, "slab_gap_eV": 3.536, "highest_filled_state_shares": {"O": 0.72, "Si": 0.02, "Hf": 0.02, "Pb": 0.24, "Ta": 0.0}, "lowest_empty_state_shares": {"O": 0.39, "Si": 0.02, "Hf": 0.08, "Pb": 0.42, "Ta": 0.08}, "threshold_shift_V": 0.093, "largest_force_left_eV_per_angstrom": 0.111, "dopants": {"Pb": {"effective_coordination_number": 3.16, "oxygen_bond_angstrom": 2.319, "share_of_its_oxygens_on_Si": 0.37, "share_of_its_oxygens_on_Hf": 0.53}, "Ta": {"effective_coordination_number": 4.68, "oxygen_bond_angstrom": 1.924, "share_of_its_oxygens_on_Si": 0.1, "share_of_its_oxygens_on_Hf": 0.6}}, "Si_O_Si_bridges": 44, "oxygens_on_one_Si": 8, "O_O_bonds": 0}, "structure_from_the_learned_potentials": {"cell_angstrom": [10.5, 10.5, 30.0], "elements": "O O O Si O O Si O O Si Si Si O O Si Si O Si O Si O Si Si Si O O Si O Si O O O Si Si O O Si O O Si O O Si O O O O O O O O O O Si O Si Si O O Si O O O O O O O O Si O O O O Hf Hf O O O O O O O O Hf Hf O O Hf O O O Hf O O O O Hf Hf O O O O Hf O Hf O O O Hf O Hf Hf O O O O O Hf Hf Hf O O O Hf Hf O O Hf O Hf O O O Hf O Hf O O O O Hf O Hf O Pb O O Ta Pb O Pb O Pb O O Pb O O O Pb Ta O O", "tags": "0110111100111100010000100000110111010111101111010000110011100111100010102121122122212112121111111122221112222122121112211221221112222211211222111111111111111111111", "positions_angstrom": [[9.99, 1.163, 5.581], [6.78, 1.595, 10.79], [5.176, 7.37, 14.317], [6.334, 0.602, 7.371], [10.142, 8.423, 9.563], [9.217, 5.067, 11.974], [9.752, 4.274, 10.579], [0.15, 9.291, 11.989], [8.33, 4.993, 8.074], [7.31, 4.896, 9.338], [0.472, 1.762, 9.448], [4.664, 8.597, 10.239], [8.268, 9.831, 11.0], [0.168, 2.935, 10.578], [10.016, 8.405, 7.962], [2.273, 7.023, 7.191], [2.165, 5.665, 6.293], [7.912, 6.183, 11.901], [5.89, 4.426, 8.658], [10.462, 2.546, 6.37], [2.137, 4.033, 8.363], [7.879, 7.685, 6.148], [3.561, 4.253, 12.012], [8.198, 4.75, 6.457], [9.816, 9.944, 7.461], [5.176, 10.099, 6.819], [4.969, 8.501, 7.041], [7.59, 0.715, 6.353], [5.467, 2.157, 11.581], [7.342, 6.17, 10.339], [8.616, 7.689, 7.586], [5.698, 1.908, 13.132], [0.155, 2.174, 15.743], [9.858, 9.603, 10.659], [2.608, 6.528, 8.716], [8.258, 3.795, 10.106], [9.007, 10.452, 6.136], [10.06, 3.676, 15.582], [2.648, 4.892, 10.839], [7.005, 0.056, 10.334], [2.123, 0.703, 12.162], [3.49, 7.952, 6.597], [5.103, 6.634, 12.86], [8.444, 7.513, 12.521], [10.125, 0.513, 9.924], [4.952, 3.694, 11.366], [8.546, 9.016, 5.384], [0.021, 1.007, 19.69], [6.987, 0.029, 8.736], [0.841, 7.789, 7.241], [8.214, 6.169, 5.614], [1.482, 3.083, 6.01], [4.723, 7.433, 11.444], [2.286, 1.669, 13.474], [6.249, 7.796, 6.303], [5.566, 3.624, 7.259], [1.896, 5.22, 9.456], [6.534, 5.785, 12.736], [2.023, 1.264, 9.56], [2.477, 4.132, 6.778], [10.492, 2.224, 7.953], [4.268, 1.302, 10.889], [5.798, 9.595, 10.824], [3.26, 9.459, 10.347], [3.962, 5.464, 13.03], [5.664, 2.043, 7.571], [4.088, 3.887, 6.63], [4.992, 8.235, 8.63], [2.878, 0.519, 10.733], [6.736, 4.058, 6.21], [0.281, 5.329, 9.808], [9.41, 3.754, 6.027], [3.568, 0.359, 22.602], [1.158, 5.498, 19.418], [2.156, 5.616, 23.087], [7.204, 10.464, 14.872], [2.458, 9.156, 20.878], [8.777, 2.117, 24.566], [8.779, 9.113, 24.568], [2.434, 5.578, 21.015], [1.041, 0.366, 22.801], [6.292, 3.868, 22.802], [0.719, 9.117, 24.613], [6.358, 9.079, 19.2], [10.072, 0.366, 24.194], [7.865, 0.127, 18.829], [5.066, 7.522, 18.596], [2.157, 9.116, 23.087], [2.487, 3.998, 18.947], [8.778, 5.618, 24.569], [5.036, 2.139, 20.738], [8.844, 4.045, 20.475], [4.912, 5.684, 16.839], [9.447, 1.119, 16.089], [7.64, 5.636, 20.995], [7.369, 6.044, 16.724], [3.871, 3.825, 20.455], [4.999, 7.775, 16.427], [8.82, 7.36, 22.609], [3.527, 9.114, 24.56], [8.82, 0.362, 22.61], [0.718, 2.117, 24.614], [3.838, 0.358, 20.5], [7.603, 9.041, 20.952], [6.044, 5.528, 18.619], [6.293, 0.368, 22.801], [3.567, 3.863, 22.604], [1.039, 3.866, 22.799], [4.82, 7.366, 24.188], [10.187, 5.715, 20.802], [7.408, 9.117, 23.094], [2.155, 2.117, 23.086], [10.082, 8.911, 20.298], [5.966, 2.116, 24.615], [4.94, 9.038, 20.664], [6.785, 1.723, 17.109], [10.446, 3.719, 19.278], [4.82, 0.365, 24.187], [10.072, 3.866, 24.193], [6.458, 2.147, 19.141], [2.433, 2.168, 20.902], [1.042, 7.365, 22.8], [6.293, 7.368, 22.803], [1.374, 2.226, 18.975], [4.82, 3.866, 24.188], [5.967, 5.616, 24.616], [3.536, 8.976, 16.473], [8.926, 7.287, 20.505], [7.563, 4.039, 18.926], [7.407, 2.117, 23.093], [3.525, 2.114, 24.557], [3.527, 5.617, 24.558], [0.72, 5.615, 24.613], [10.072, 7.365, 24.193], [5.132, 3.651, 18.719], [3.697, 7.398, 20.424], [3.569, 7.362, 22.602], [7.902, 2.113, 20.786], [4.905, 5.644, 20.332], [8.817, 3.864, 22.61], [7.408, 5.617, 23.095], [5.967, 9.118, 24.615], [9.011, 0.145, 20.494], [9.796, 6.722, 15.443], [1.203, 9.151, 18.653], [1.245, 2.037, 16.949], [2.709, 3.173, 12.883], [8.922, 7.128, 17.04], [0.292, 5.153, 14.208], [7.668, 7.345, 18.886], [3.883, 0.699, 16.786], [2.696, 0.608, 18.83], [9.432, 9.008, 13.755], [8.95, 8.977, 16.854], [10.176, 6.639, 18.361], [6.21, 4.575, 15.379], [3.376, 1.047, 14.463], [5.316, 0.374, 19.008], [0.871, 1.821, 14.283], [5.237, 10.335, 13.64], [7.813, 0.208, 16.572], [6.348, 9.19, 17.038], [2.308, 7.129, 18.985]]}, "structure_after_r2SCAN": {"cell_angstrom": [10.5, 10.5, 30.0], "elements": "O O O Si O O Si O O Si Si Si O O Si Si O Si O Si O Si Si Si O O Si O Si O O O Si Si O O Si O O Si O O Si O O O O O O O O O O Si O Si Si O O Si O O O O O O O O Si O O O O Hf Hf O O O O O O O O Hf Hf O O Hf O O O Hf O O O O Hf Hf O O O O Hf O Hf O O O Hf O Hf Hf O O O O O Hf Hf Hf O O O Hf Hf O O Hf O Hf O O O Hf O Hf O O O O Hf O Hf O Pb O O Ta Pb O Pb O Pb O O Pb O O O Pb Ta O O", "tags": "0110111100111100010000100000110111010111101111010000110011100111100010102121122122212112121111111122221112222122121112211221221112222211211222111111111111111111111", "positions_angstrom": [[9.99, 1.163, 5.581], [6.802, 1.557, 10.834], [5.127, 7.449, 14.088], [6.334, 0.602, 7.371], [10.156, 8.406, 9.551], [9.236, 5.041, 11.942], [9.76, 4.249, 10.538], [0.235, 9.264, 11.93], [8.33, 4.993, 8.074], [7.31, 4.896, 9.338], [0.495, 1.745, 9.412], [4.675, 8.575, 10.206], [8.302, 9.808, 10.975], [0.203, 2.926, 10.539], [10.016, 8.405, 7.962], [2.273, 7.023, 7.191], [2.165, 5.665, 6.293], [7.943, 6.173, 11.88], [5.89, 4.426, 8.658], [10.462, 2.546, 6.37], [2.137, 4.033, 8.363], [7.879, 7.685, 6.148], [3.553, 4.221, 11.944], [8.198, 4.75, 6.457], [9.816, 9.944, 7.461], [5.176, 10.099, 6.819], [4.969, 8.501, 7.041], [7.59, 0.715, 6.353], [5.415, 2.122, 11.486], [7.372, 6.173, 10.32], [8.616, 7.689, 7.586], [5.462, 1.853, 13.047], [-0.024, 2.147, 15.367], [9.894, 9.589, 10.642], [2.608, 6.528, 8.716], [8.256, 3.776, 10.088], [9.007, 10.452, 6.136], [9.881, 3.648, 15.228], [2.617, 4.905, 10.825], [7.031, 0.031, 10.337], [2.062, 0.766, 11.862], [3.49, 7.952, 6.597], [5.115, 6.578, 12.735], [8.473, 7.5, 12.49], [10.16, 0.504, 9.921], [4.932, 3.669, 11.263], [8.546, 9.016, 5.384], [-0.101, 0.975, 19.247], [6.987, 0.029, 8.736], [0.841, 7.789, 7.241], [8.214, 6.169, 5.614], [1.482, 3.083, 6.01], [4.726, 7.354, 11.321], [2.142, 1.631, 13.233], [6.249, 7.796, 6.303], [5.566, 3.624, 7.259], [1.88, 5.227, 9.44], [6.556, 5.739, 12.686], [2.042, 1.23, 9.328], [2.477, 4.132, 6.778], [10.492, 2.224, 7.953], [4.296, 1.295, 10.63], [5.812, 9.563, 10.826], [3.278, 9.439, 10.262], [4.0, 5.404, 12.968], [5.664, 2.043, 7.571], [4.088, 3.887, 6.63], [4.992, 8.235, 8.63], [2.899, 0.521, 10.512], [6.736, 4.058, 6.21], [0.261, 5.325, 9.763], [9.41, 3.754, 6.027], [3.487, 0.271, 22.145], [1.075, 5.411, 19.008], [2.074, 5.528, 22.63], [7.146, 10.353, 14.449], [2.365, 9.068, 20.408], [8.695, 2.029, 24.11], [8.697, 9.025, 24.111], [2.357, 5.49, 20.568], [0.959, 0.278, 22.345], [6.21, 3.779, 22.345], [0.637, 9.029, 24.157], [6.265, 9.008, 18.813], [9.991, 0.277, 23.737], [7.748, 0.076, 18.402], [4.984, 7.436, 18.257], [2.075, 9.027, 22.63], [2.408, 3.921, 18.496], [8.696, 5.529, 24.112], [4.951, 2.057, 20.317], [8.773, 3.951, 20.033], [4.956, 5.593, 16.488], [9.299, 1.065, 15.72], [7.553, 5.55, 20.502], [7.433, 5.841, 16.318], [3.785, 3.74, 20.01], [4.854, 7.688, 16.131], [8.738, 7.272, 22.153], [3.445, 9.025, 24.103], [8.739, 0.273, 22.154], [0.636, 2.029, 24.158], [3.732, 0.274, 20.063], [7.525, 8.954, 20.507], [6.018, 5.441, 18.277], [6.211, 0.28, 22.345], [3.486, 3.775, 22.147], [0.958, 3.778, 22.342], [4.738, 7.278, 23.732], [10.115, 5.612, 20.416], [7.327, 9.029, 22.638], [2.073, 2.029, 22.63], [9.998, 8.845, 19.852], [5.884, 2.028, 24.158], [4.853, 8.966, 20.273], [6.649, 1.671, 16.672], [10.368, 3.657, 18.837], [4.738, 0.277, 23.73], [9.991, 3.777, 23.736], [6.367, 2.055, 18.74], [2.342, 2.085, 20.447], [0.96, 7.277, 22.344], [6.212, 7.279, 22.347], [1.274, 2.161, 18.531], [4.738, 3.777, 23.731], [5.885, 5.527, 24.159], [3.36, 8.862, 16.177], [8.876, 7.198, 20.048], [7.505, 3.914, 18.481], [7.325, 2.029, 22.637], [3.444, 2.026, 24.101], [3.445, 5.529, 24.102], [0.638, 5.526, 24.157], [9.991, 7.277, 23.736], [5.068, 3.574, 18.314], [3.619, 7.312, 19.984], [3.488, 7.273, 22.146], [7.809, 2.027, 20.36], [4.822, 5.55, 19.938], [8.736, 3.776, 22.154], [7.326, 5.528, 22.639], [5.885, 9.03, 24.158], [8.93, 0.064, 20.052], [9.906, 6.696, 15.151], [1.141, 9.051, 18.178], [1.108, 2.003, 16.523], [2.69, 3.141, 12.789], [8.857, 7.025, 16.662], [0.371, 5.082, 13.956], [7.567, 7.275, 18.45], [3.806, 0.596, 16.417], [2.582, 0.525, 18.388], [9.554, 8.975, 13.711], [8.767, 8.882, 16.462], [10.056, 6.596, 18.061], [6.261, 4.219, 15.183], [3.096, 0.857, 14.235], [5.216, 0.29, 18.612], [0.663, 1.817, 13.894], [5.075, 10.202, 13.408], [7.671, 0.132, 16.171], [6.174, 9.15, 16.64], [2.231, 7.028, 18.534]]}, "run_times": ["melt and quench of 2 cells with the learned potential PET-MAD, 64 runs (163 atoms): 2,686 to 6,185 s each on 4 vCPUs (AMD EPYC).", "r²SCAN relaxation, 128 runs (163 atoms): 104 to 767 s each on 16 vCPUs (AMD EPYC, Intel Xeon).", "HSE06 single point, 4 runs (163 atoms): 394 to 766 s each on 16 vCPUs (AMD EPYC, Intel Xeon)."]}